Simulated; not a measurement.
{"formula": "RuP2", "space_group": "Pnnm", "property": "relaxed structure and ground state", "method": {"name": "r²SCAN+rVV10", "program": "dft", "in_general": "The crystal is relaxed with density functional theory in a plane-wave PAW code, using r²SCAN+rVV10, with spin. That is r²SCAN, a meta-GGA functional, with the nonlocal rVV10 term for dispersion forces. DFT starts from a learned potential's guess (PET-MAD or PET-OMat) where that lies near the starting structure, and from the starting structure too where the guess goes far. A few collinear magnetic orders are tried wherever a moment survives, and the relaxation keeps the starting symmetry unless such an order lowers it. All this is at 0 K, for perfectly ordered crystals, without zero-point energy, spin–orbit coupling or a Hubbard U."}, "values": {"volume_Å3_per_atom": 14.49, "density_g_per_cm3": 6.23, "formation_energy_eV_per_atom": -0.701, "cohesive_energy_eV_per_atom": 5.3, "band_gap_eV": 0.62, "least_direct_gap_eV": 1.13, "magnetic_order": "none"}, "structure": {"cell": {"a": 5.11, "b": 5.892, "c": 2.887}, "sites": [["Ru", "2a", 0, 0, 0], ["P", "4g", 0.1626, 0.3734, 0]], "relaxed_in": "r²SCAN+rVV10", "starting_structure": "a measured one from the Crystallography Open Database", "before_relaxation": {"space_group": "Pnnm", "cell": {"a": 5.117, "b": 5.892, "c": 2.871}, "sites": [["Ru", "2a", 0, 0, 0], ["P", "4g", 0.1617, 0.3727, 0]]}}, "measured": ["Measured at an unlisted temperature: a = 5.117 Å, b = 5.892 Å and c = 2.871 Å (Acta Chemica Scandinavica A 31, 253, 1977; COD 9009913). The relaxed volume is 0.4% larger. In the measured cell, the relaxed fractional coordinates put every atom within 0.01 Å of its measured place."], "notes_on_the_results": {"notes": ["Relaxed RuP₂: space group Pnnm, 6 atoms in the primitive cell, 14.49 Å³ per atom, 6.23 g/cm³", "Neighbours: Ru has 6 P (2 at 2.35 and 4 at 2.37 Å) and 2 Ru at 2.89 Å [RuP₆ octahedron, angles 75 to 105°]. P has 1 P at 2.23 Å and 3 Ru (1 at 2.35 and 2 at 2.37 Å).", "Formation energy: −0.701 eV per atom, from hcp Ru (space group P6_3/mmc) and black P (space group Cmce; measured enthalpies start from red P or else from white P, which lies higher).", "Magnetism: no moments survive from a start with parallel spins.", "Band gap (r²SCAN+rVV10): 0.62 eV, indirect, from a point near k = (0.49, 0.5, 0.14) to a point near k = (0, 0, 0.22). The least direct gap is 1.13 eV, at a point near k = (0, 0.26, 0.24). Here k is in the reciprocal axes of the conventional cell."]}, "run_times": {"this_calculation": ["r²SCAN+rVV10 single point, 3 runs (6 atoms): from 6 s (108 k-points, spin-polarised) to 8 s (450 k-points) on 4 vCPUs (Intel Xeon), summing to 22 s.", "r²SCAN+rVV10 relaxation (6 atoms, 216 k-points, 7 steps): 12 s on 4 vCPUs (Intel Xeon).", "r²SCAN+rVV10 single point with band energies (6 atoms, 270 k-points, bands at 258 k-points): 5 s on 16 vCPUs (Intel Xeon).", "r²SCAN+rVV10 single point with band energies, 2 runs (6 atoms, 270 k-points): 7 s (bands at 47 k-points) and 7 s (bands at 10 k-points) on 4 vCPUs (Intel Xeon).", "Together these used 4.5 vCPU-minutes."]}}